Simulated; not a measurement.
{"formula": "InCr5Se8", "space_group": "C2/m", "property": "relaxed structure and formation energy", "method": {"name": "r²SCAN", "program": "dft", "known_error": "On compounds other than oxides and halides in our tests, it missed measured formation enthalpies by 0.06 eV per atom and volumes by 1.6% on average. Its competing phases and elements may have used any of our builds. Put on one zero, their energies agreed within 0.13 meV per atom in nine of ten, but about one magnetic run in fifty ended in another state."}, "notes": ["A learned potential took the relaxation's first steps, and DFT finished it. No distortion of lower symmetry was looked for, except any that an order of spins or orbitals brings, so the crystal may be unstable against one.", "The hull is built from a list of measured and predicted phases of these elements, in the same method. Most of those were relaxed by a learned potential and then loosely by DFT, which in a few left the potential's cell as it was.", "In our tests the cohesive energies of 22 transition metals missed by 0.4 eV per atom on average, and a compound carries its elements' errors in proportion.", "A label such as Cr1 counts that element's sites, in the structure's order.", "The relaxed crystal is itself among the listed phases, one from the Materials Project.", "r²SCAN can choose the wrong magnetic order, or give one to a crystal that really has none."], "caution": "Some of these results are doubtful; see the notes after them.", "values": {"formation_energy_eV_per_atom": -0.792, "energy_above_hull_meV_per_atom": 16, "cohesive_energy_eV_per_atom": 3.65, "band_gap_eV": 0.38, "gap_is_direct": false, "least_direct_gap_eV": 0.62, "density_g_per_cm3": 5.51, "volume_Å3_per_atom": 21.65, "magnetic_order": "ferromagnetic", "kind_of_order_is_decided_in_this_method": true, "net_moment_μB_per_formula_unit": 15.0, "dimensions_of_bonding": 3, "is_polar": false, "nearest_neighbours_Å": {"Cr–Se": 2.49, "In–Se": 3.44}, "neighbours": {"In": "10 Se (4 at 3.44, 4 at 3.73 and 2 at 3.81 Å) and 2 In at 3.66 Å", "Cr1": "6 Se (4 at 2.50 and 2 at 2.55 Å) [CrSe₆ octahedron, angles 86 to 94°]", "Cr2 and Cr3": "6 Se at 2.49 to 2.66 Å [CrSe₆ octahedron, angles 84 to 98°]", "Se1": "4 Cr (2 at 2.50, 1 at 2.51 and 1 at 2.55 Å) and 1 In at 3.81 Å", "Se2": "5 Cr (1 at 2.55, 2 at 2.63 and 2 at 2.66 Å)", "Se3 and Se4": "3 Cr at 2.49 to 2.55 Å and 2 In at 3.44 to 3.73 Å"}, "shortest_distances_of_other_pairs_Å": {"Cr–Cr": 3.15}, "lowest_mixture_of_other_formulas": [{"formula": "Cr3Se4", "space_group": "C2/m", "share_of_atoms": 0.5, "formation_energy_eV_per_atom": -0.826, "structure_is_from": "the Materials Project"}, {"formula": "Cr2Se3", "space_group": "R-3", "share_of_atoms": 0.357, "formation_energy_eV_per_atom": -0.834, "structure_is_from": "the Materials Project"}, {"formula": "InSe", "space_group": "P6_3/mmc", "share_of_atoms": 0.143, "formation_energy_eV_per_atom": -0.682, "structure_is_from": "the Materials Project"}], "energy_above_that_mixture_meV_per_atom": 16}, "structure": {"cell": {"a": 18.967, "b": 3.658, "c": 9.061, "beta": 105.39}, "sites": [["In", "2a", 0, 0, 0], ["Cr", "2d", 0, 0.5, 0.5], ["Cr", "4i", 0.1575, 0, 0.4731], ["Cr", "4i", 0.2044, 0, 0.8342], ["Se", "4i", 0.0762, 0, 0.6513], ["Se", "4i", 0.2622, 0, 0.3446], ["Se", "4i", 0.33, 0, 0.0104], ["Se", "4i", 0.4172, 0, 0.6797]], "relaxed_in": "r²SCAN", "before_relaxation": {"source": "a calculated one from the Materials Project", "space_group": "C2/m", "cell": {"a": 18.888, "b": 3.678, "c": 9.046, "beta": 104.56}, "sites": [["In", "2a", 0, 0, 0], ["Cr", "2d", 0, 0.5, 0.5], ["Cr", "4i", 0.1581, 0, 0.48], ["Cr", "4i", 0.2045, 0, 0.835], ["Se", "4i", 0.0741, 0, 0.6591], ["Se", "4i", 0.2607, 0, 0.3419], ["Se", "4i", 0.3305, 0, 0.0088], ["Se", "4i", 0.4138, 0, 0.6738]]}}, "notes_on_the_results": {"notes": ["Through its 10 Se, In shares faces with 2 In and 2 Cr, edges with 6 Cr, and corners with 14 Cr. Through its 6 Se, Cr1 shares edges with 4 In and 6 Cr, and corners with 4 Cr (Cr–Se–Cr 132°). Through its 6 Se, Cr2 shares a face with 1 Cr, edges with 1 In and 6 Cr, and corners with 3 In and 4 Cr (Cr–Se–Cr 129 to 132°). Through its 6 Se, Cr3 shares faces with 1 In and 1 Cr, edges with 4 Cr, and corners with 4 In and 6 Cr (Cr–Se–Cr 129 to 132°).", "The formation energy is relative to tetragonal In, antiferromagnetic bcc Cr and trigonal Se.", "Another structure of this formula, one built by analogy with a form of InCr₅S₈, in space group Cm, lies 2 meV per atom below the crystal, which counts as a tie, and has nearly the same volume.", "The gap depends on the magnetic order: on the k-points of the final runs in r²SCAN, an order with opposed spins at +3.7 meV per Cr has a gap about 0.4 eV wider than the given order's.", "The band gap is indirect, from the zone-boundary point k = (1, 0, −0.5) to a point near k = (0.94, 0.46, −0.47). Both edges of the gap belong to the majority spin. The least direct gap within one spin lies at a point near k = (0, 0.16, 0). Here k is in the reciprocal axes of the conventional cell.", "Without a U, the gap in r²SCAN of a compound with moments on an open d shell can be several times too narrow."]}, "run_times": {"relaxation_and_ground_state": ["The learned potential PET-OMat, first guess at the structure, which DFT may not use (14 atoms): 11 s on 4 vCPUs (AMD EPYC).", "r²SCAN single point, 2 runs (14 atoms): 13 s (80 k-points, light settings) and 28 s (40 k-points, spin-polarised) on 4 vCPUs (AMD EPYC).", "r²SCAN single point, 31 runs (spin-polarised): from 10 s (14 atoms, 80 k-points, light settings) to 57 s (56 atoms, 48 k-points, light settings) on 16 vCPUs (AMD EPYC), summing to 8.9 min.", "r²SCAN relaxation, 5 runs (spin-polarised): from 17 s (14 atoms, 144 k-points, 2 steps) to 45 s (28 atoms, 45 k-points, 6 steps) on 16 vCPUs (AMD EPYC), summing to 2.4 min.", "r²SCAN single point with band energies, 3 runs (14 atoms, 150 k-points, spin-polarised): from 23 s (bands at 15 k-points) to 45 s (bands at 148 k-points) on 16 vCPUs (AMD EPYC), summing to 99 s.", "Together these used 3.5 vCPU-hours."]}}